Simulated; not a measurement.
{"formula": "TaVPt2", "space_group": "Cmmm", "property": "magnetocrystalline anisotropy and orbital moments", "method": {"name": "r²SCAN with spin–orbit coupling, in the projected form, by second variation, summed by tetrahedra", "program": "dft", "known_error": "On 20 ferromagnetic metals in our tests, given their measured structures and orders, it had the measured easy direction for 16 and the anisotropy constant within a factor of two for 10, but another order can reverse its sign. r²SCAN has no unique form for spins that can tilt. On 60 random magnets with small cells, in the DFT code but with smearing, older PAW data and coarser k-meshes, the spin–orbit part in its multicollinear form, which we trust less, differed from the projected form's by a median of 21%, and had the other sign for 6. In the projected form, second variation came within 10% of self-consistent runs for 56 of the 58 of those that had both."}, "notes": ["With so heavy an element, second variation can be a third off a self-consistent result.", "The anisotropy is for 0 K, and includes the dipolar energy. We haven't tested the orbital moments against measurements."], "caution": "The crystal's structure or ground state is in some doubt; see the notes after the results.", "values": {"anisotropy_constant_MJ_per_m3": 0.74, "anisotropy_energy_meV_per_magnetic_atom": 0.28, "easy_axis": "[1 −0.03 0]", "hard_axis": "c", "direction_is_clear_of_the_k_point_error": true, "orbital_moments_μB": {"spins along [1 −0.03 0]": {"V": 0.02}, "spins along [0.07 1 0]": {"V": -0.025}}}, "structure": {"cell": {"a": 5.56, "b": 8.01, "c": 2.757}, "sites": [["Ta", "2a", 0, 0, 0], ["V", "2b", 0.5, 0, 0], ["Pt", "4f", 0.25, 0.25, 0.5]], "relaxed_in": "r²SCAN", "starting_structure": "a calculated one from the Alexandria database"}, "ground_state": {"method": "r²SCAN", "program": "dft", "energy_above_hull_meV_per_atom": 28, "magnetic_order": "antiferromagnetic"}, "notes_on_the_results": {"notes": ["In the calculated order, spins are opposed in all of the V–V pairs at 2.76 Å. The real crystal's pattern can be another.", "Spin–orbit coupling is added to the collinear state by second variation. In r²SCAN the spin moments within atomic spheres are V ±1.61 μB.", "The easiest direction is [1 −0.03 0]. Spins along [0.07 1 0] cost 0.282 meV per magnetic atom more, and along c, the hardest, 0.533. The barrier between the first two is K = 0.74 MJ/m³, to within about 0.03 from the k-points and how they are summed. The order has less symmetry than the crystal, and this is for the domain whose spins are reversed by the shortest step along [1 −1 0] and kept by that along [110].", "In meV per magnetic atom, the energy along [0.07 1 0] less that along [1 −0.03 0] is made of +0.267 from spin–orbit coupling in second variation with smearing, +0.013 from removing the smearing and +0.001 from the dipolar fields between the atoms (without a sample's shape). Half the change in each element's spin–orbit energy is Ta +0.088, V −0.098, Pt +0.318. That splits what two elements cause together equally between them, and would add up to the first part if second order were exact.", "Orbital moments are means over a site's atoms, projected on orthogonalised (Löwdin) atomic orbitals, in second variation, and positive where parallel to the atom's spin.", "The dipolar part is summed over the spin density of the run without spin–orbit coupling. It leaves out each atom's field on itself, taking an atom to be all the points that lie nearest to it. With touching spheres as the atoms, it would be +0.002 meV per magnetic atom, in place of +0.001.", "In its projected form, r²SCAN sees the spin density only along the direction that is being tested, so a tilt of the spins away from that direction has no exchange field.", "The finest k-mesh has 9,072 points. The directions' energies are summed on it by tetrahedra, which have no smearing but converge more slowly with the k-mesh. The density, the spin and orbital moments and the elements' shares have a Gaussian smearing of 0.1 eV. The PAW data and the cutoff, of 627 eV, are the defaults of the DFT code.", "The remaining notes are on the crystal's structure and ground state.", "Only some starts reach its moments, and DFT often gives such a metal moments that the real one lacks, so this one's may not be real."]}, "run_times": {"this_property": ["r²SCAN single point (8 atoms, 336 k-points, spin-polarised): 1.7 min on 4 vCPUs (Intel Xeon).", "NumPy and SciPy, dipolar sum over the spin density: 6 s on 4 vCPUs (Intel Xeon).", "r²SCAN single point with force-theorem magnetic anisotropy, continued from the converged state, 2 runs (8 atoms, 336 k-points, spin-polarised): 16 min (2,688-point k-mesh for the non-self-consistent bands) and 41 min (9,072-point k-mesh for the non-self-consistent bands) on 4 vCPUs (Intel Xeon).", "Together these used 3.9 vCPU-hours."]}}